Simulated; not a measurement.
{"formula": "Cs2SnGe3O9", "space_group": "P6_3/m", "property": "refractive index and optical absorption", "method": {"name": "r²SCAN by independent particles, moved to HSE06's gap, without excitons, local fields, phonons or spin–orbit coupling", "program": "dft", "known_error": "In our tests on 54 crystals with direct gaps over 1.2 eV, it missed the refractive index measured below the gap by 3% on average, while Abbe numbers were about a quarter too high, and absorption near the edge was often only half the measured."}, "notes": ["The remaining notes are on the crystal's structure and ground state.", "The gap in r²SCAN is typically 20 to 30% too narrow, by our tests."], "values": {"refractive_index_at_long_wavelengths": 1.73, "electronic_permittivity": 2.98, "refractive_index_at_589_nm": 1.75, "refractive_index_at_589_nm_by_polarisation": {"across c": 1.74, "along c": 1.77}, "birefringence_at_long_wavelengths": 0.031, "birefringence_at_589_nm": 0.033, "abbe_number": 48, "onset_of_direct_absorption_at_1_per_μm_eV": 5.33, "onset_above_band_gap_eV": 0.63, "onset_of_direct_absorption_at_10_per_μm_eV": 5.92, "direct_absorption_at_589_nm_per_μm": 0, "efficiency_of_an_ideal_solar_cell_0.5_μm_thick_by_direct_absorption_percent": 0.0}, "structure": {"cell": {"a": 7.316, "c": 10.511}, "sites": [["Cs", "4f", "1/3", "2/3", 0.0592], ["Sn", "2b", 0, 0, 0], ["Ge", "6h", 0.3742, 0.2336, 0.25], ["O", "6h", 0.4951, 0.076, 0.25], ["O", "12i", 0.031, 0.2466, 0.6088]], "relaxed_in": "r²SCAN", "starting_structure": "a measured one from the Crystallography Open Database"}, "ground_state": {"method": "r²SCAN", "program": "dft", "energy_above_hull_meV_per_atom": 0, "magnetic_order": "none"}, "notes_on_the_results": {"notes": ["Every transition is moved up by 1.11 eV, which makes the least direct gap 4.88 eV, as in HSE06. The band gap in HSE06 is 4.70 eV, and without phonons nothing is absorbed between the two.", "The transition across r²SCAN's least direct gap, at Γ, is forbidden or nearly so: its Kane energy 2|p|²/m is under 0.01 eV. The first transition at that point whose mean Kane energy is 1 eV or more lies 0.48 eV higher.", "Direct absorption that is under 1 per μm, but can still matter in a thick piece, begins at the least direct gap of 4.88 eV.", "The polarisations' onsets lie close together: their spread, from where one reaches 1 per μm to where all do, is 0.07 eV.", "Up to 12 eV, the mean ε₂, smoothed, has peaks of 2.1 at 8.1 eV, 2.2 at 9.9 eV and 3.1 at 10.7 eV.", "The onsets share the error of HSE06's gap. In our tests on crystals other than halides to which it gave 4 to 6 eV, HSE06 missed 14 measured band gaps by 0.4 eV on average, nearly always too narrow, and 28 edges of absorption by as much, either way."]}, "run_times": {"this_property": ["HSE06 single point with band energies (30 atoms, 18 k-points, bands at 2 k-points): 37 s on 16 vCPUs (AMD EPYC).", "r²SCAN single point with independent-particle optics, 2 runs (30 atoms, 48 k-points): 32 s (1 k-point for the optics, 55 empty bands) and 20 min (100 empty bands) on 4 vCPUs (AMD EPYC).", "Together these used 94 vCPU-minutes."]}}